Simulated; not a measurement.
{"formula": "Ca3La2Si4", "space_group": "P2_1/c", "property": "electric field gradients and quadrupole couplings", "method": {"name": "r²SCAN", "program": "dft", "known_error": "In our tests on 74 crystals, 83 quadrupole couplings of various elements lay typically 10% from the measured ones, and within 25% four times in five, though small ones can be far off."}, "notes": ["The gradients are for atoms at rest. Vzz is the tensor's principal value of largest size. A coupling is the size of eQVzz/h, for the isotope's tabulated quadrupole moment Q (Stone, IAEA, INDC(NDS)-0833, 2021). A site's number counts its element's sites in the structure's order."], "caution": "The crystal's structure or ground state is in some doubt; see the notes after the results.", "values": {"sites": {"Ca1": {"Vzz_1e21_V_per_m2": -1.44, "asymmetry": 0.49, "isotope": "43Ca", "quadrupole_coupling_size_MHz": 1.42, "highest_NQR_line_MHz": 0.297}, "Ca2": {"Vzz_1e21_V_per_m2": -0.93, "asymmetry": 0.75, "isotope": "43Ca", "quadrupole_coupling_size_MHz": 0.913, "highest_NQR_line_MHz": 0.184}, "La": {"Vzz_1e21_V_per_m2": 12.2, "asymmetry": 0.23, "Vzz_axis": "towards a neighbouring Si", "isotope": "139La", "quadrupole_coupling_size_MHz": 60.7, "highest_NQR_line_MHz": 12.9}, "Si1": {"Vzz_1e21_V_per_m2": 2.96, "asymmetry": 0.11}, "Si2": {"Vzz_1e21_V_per_m2": 3.0, "asymmetry": 0.78}}}, "structure": {"cell": {"a": 8.017, "b": 8.001, "c": 7.623, "beta": 105.13}, "sites": [["Ca", "2a", 0, 0, 0], ["Ca", "4e", 0.257, 0.1812, 0.7481], ["La", "4e", 0.2985, 0.6876, 0.9084], ["Si", "4e", 0.0098, 0.6088, 0.114], ["Si", "4e", 0.4238, 0.0248, 0.1175]], "relaxed_in": "r²SCAN", "starting_structure": "a calculated one from the Alexandria database"}, "ground_state": {"method": "r²SCAN", "program": "dft", "energy_above_hull_meV_per_atom": 6, "magnetic_order": "none"}, "notes_on_the_results": {"notes": ["The remaining notes are on the crystal's structure and ground state.", "The crystal lies 6 meV per atom above another structure of this formula, one built by analogy with a form of Pr₂Sc₃Si₄, in space group Pnma.", "In r²SCAN, a gap as narrow as this crystal's is often half the real one, or less."]}, "run_times": {"this_property": ["r²SCAN single point with electric field gradients (18 atoms, 90 k-points): 11 s on 16 vCPUs (AMD EPYC)."]}}